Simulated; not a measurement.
{"formula": "Na2LuWO4(PO4)", "space_group": "Ibca", "property": "spin–orbit splittings at the band edges", "method": {"name": "r²SCAN with spin–orbit coupling", "program": "dft", "known_error": "In our tests on 11 semiconductors with no atom heavier than tellurium, r²SCAN's split-off energies were typically 5% under the measured ones (in Carrier and Wei, arXiv:cond-mat/0403409), while its gaps are usually too narrow, and its spin splittings have had only one test against measurement (Sakano et al., arXiv:1205.3005)."}, "notes": ["The bands, and so the gap, were made self-consistent with spin–orbit coupling, with no atom moved.", "The crystal has an inversion, which with time reversal keeps every level twofold, so no band's spins are split.", "r²SCAN puts lutetium's filled 4f level too high, so it may form the valence top here or mix into it, where a real crystal's doesn't.", "Coordinates of k are in the reciprocal axes of the conventional cell.", "The remaining notes are on the crystal's structure and ground state.", "In a wide-gap oxide of Ti, V, Nb, Ta, Mo or W, the gap in r²SCAN is typically 0 to 15% below the measured edge of absorption, by our tests."], "structure": {"cell": {"a": 6.776, "b": 11.983, "c": 17.966}, "sites": [["Na", "16f", 0.0055, 0.0573, 0.1542], ["Lu", "8d", 0.25, 0.3211, 0], ["W", "8e", 0, 0.25, 0.324], ["P", "8d", 0.25, 0.0679, 0], ["O", "16f", 0.041, 0.1292, 0.7697], ["O", "16f", 0.0728, 0.1484, 0.0065], ["O", "16f", 0.2146, 0.2268, 0.3804], ["O", "16f", 0.2409, 0.0086, 0.5683]], "relaxed_in": "r²SCAN", "starting_structure": "a calculated one from the Materials Project"}, "values": {"r²SCAN_gap_without_the_coupling_eV": 5.29, "r²SCAN_gap_with_the_coupling_eV": 5.2, "valence_top_at": "zone-boundary point k = (0, 0, 1)", "conduction_bottom_at": "zone-boundary point k = (0, 0, 1)", "valence_spin_splitting_meV": 0, "valence_spin_splitting_coefficient_α_eV_Å": 0, "conduction_spin_splitting_meV": 0, "conduction_spin_splitting_coefficient_α_eV_Å": 0}, "ground_state": {"method": "r²SCAN", "program": "dft", "energy_above_hull_meV_per_atom": 21, "magnetic_order": "none"}, "notes_on_the_results": {"notes": ["Without the coupling, neither edge is a threefold level that lies clear of the other bands, so no split-off energy is given."]}, "run_times": {"this_property": ["r²SCAN+SOC single point with band energies (52 atoms, 16 k-points, with a search for the band edges over many further k-points): 55 s on 16 vCPUs (AMD EPYC)."]}}